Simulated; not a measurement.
{"formula": "Tl2P2S6", "space_group": "Immm", "property": "elastic stiffness", "method": {"name": "r²SCAN, from the stresses under strains of about 1% with the atoms relaxed, at 0 K", "program": "dft", "known_error": "In our tests of r²SCAN on semiconductors and insulators without moments, the bulk modulus was typically 6% from the measured one (167 crystals), and the shear modulus 4%, mostly too high (57)."}, "notes": ["The constants are the independent ones, in Voigt's notation, with x along a and y in the plane of a and b.", "The first three moduli are a polycrystal's, as Hill's means of Reuss's and Voigt's bounds, and they give the sound speeds and the Debye temperature. The hydrostatic bulk modulus is a single crystal's, in the limit of zero pressure. The minimum conductivity is Cahill's estimate of what vibrations alone would carry in the same solid fully disordered, at high temperature, and isn't the crystal's.", "An elastically stable crystal can still have unstable vibrations.", "The values leave out spin–orbit coupling.", "The remaining notes are on the crystal's structure and ground state.", "The gap in r²SCAN is typically 20 to 30% too narrow, by our tests."], "values": {"bulk_modulus_GPa": 15.9, "shear_modulus_GPa": 9.2, "young_modulus_GPa": 23.0, "poisson_ratio": 0.26, "elastically_stable": true, "elastic_constants_GPa": {"C11": 34.9, "C12": 6.3, "C13": 7.9, "C22": 21.1, "C23": 11.7, "C33": 41.7, "C44": 10.4, "C55": 7.8, "C66": 6.1}, "density_g_per_cm3": 4.3, "hydrostatic_bulk_modulus_GPa": 15.2, "bulk_modulus_bounds_GPa": [15.2, 16.6], "shear_modulus_bounds_GPa": [8.7, 9.6], "universal_anisotropy_index": 0.66, "bulk_over_shear_modulus": 1.73, "young_moduli_along_x_y_z_GPa": [32.5, 17.3, 34.6], "linear_compressibilities_along_x_y_z_per_TPa": [19.9, 35.8, 10.2], "longitudinal_sound_speed_km_per_s": 2.56, "transverse_sound_speed_km_per_s": 1.46, "mean_sound_speed_km_per_s": 1.62, "debye_temperature_K": 164, "minimum_lattice_thermal_conductivity_W_per_m_K": 0.35}, "structure": {"cell": {"a": 6.982, "b": 8.075, "c": 9.08}, "sites": [["Tl", "4g", 0, 0.2592, 0], ["P", "4i", 0, 0, 0.3374], ["S", "4h", 0, 0.1927, 0.5], ["S", "8m", 0.2406, 0, 0.2227]], "relaxed_in": "r²SCAN", "starting_structure": "a measured one from the Crystallography Open Database"}, "ground_state": {"method": "r²SCAN", "program": "dft", "energy_above_hull_meV_per_atom": 0, "magnetic_order": "none"}, "run_times": {"this_property": ["r²SCAN relaxation in a fixed cell for the elastic constants, 7 runs (10 atoms, 96 k-points): from 6 s (1 step) to 16 s (6 steps) on 16 vCPUs (AMD EPYC), summing to 81 s."]}}